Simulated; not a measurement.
{"conductor": "RuAl (CsCl type)", "grain_boundary": "asymmetric 51.7° boundary (6 -8 5)/(2 0 -1) (Σ25)", "series": ["Asymmetric high-angle grain boundaries in RuAl (CsCl type)", "The asymmetric 51.7° boundary (6 -8 5)/(2 0 -1) (Σ25) in cubic conductors"], "method_of_the_energies": "Plane-wave PAW DFT in our DFT code, at 0 K, without vibrations or spin–orbit coupling. The periodic cell has 246 atoms, and two boundaries about 17 Å apart, which an inversion makes alike. r²SCAN relaxed its atoms (to 0.015 eV/Å, on a coarser mesh, and without the program's test for saddles) and its third vector. The energies are single points on a mesh of 22 k-points in the whole zone, in a single layer along the normal, with a Gaussian smearing of 0.15 eV extrapolated to none, and with the search for lower electronic states on. Those in PBEsol and RPBE are on r²SCAN's structures, scaled evenly to each method's own bulk volume. The plane waves fade out smoothly around 450 eV in r²SCAN, 450 eV in PBEsol and 450 eV in RPBE. The boundary's energy is the excess over the perfect crystal, on the same k-points in the plane, so that much of their error cancels.", "method_of_the_resistance": "Landauer transmission at zero bias between two semi-infinite perfect crystals, from plane-wave PAW DFT in our DFT code, in r²SCAN, PBEsol and LAK (the meta-GGA of Lebeda, Aschebrock and Kümmel), all on one structure. The junction's potential comes from a slab of 348 atoms, with about 15 Å or more of each crystal, k-points that span 38 Å or more, a Gaussian smearing of 0.1 eV and no search for lower electronic states. Each crystal's potential comes from a bulk run of its own. The plane waves fade out smoothly around 450 eV in r²SCAN, 360 eV in PBEsol and 570 eV in LAK. The conductance per area, G, is averaged over the electrons' energies at 300 K, with the atoms at rest, and is summed over 62 inequivalent k-points in r²SCAN, on a fixed mesh of 12×10. With G₁ and G₂ the perfect crystals' ballistic conductances, the specific resistance is 1/G − (1/G₁ + 1/G₂)/2, a formula that takes the arriving electrons' directions to be randomised. 1 fΩ m² is 10⁻¹⁵ Ω m². The junction is one boundary of the periodic cell, cut midway to the next on each side, and not relaxed again. The program's second, refined self-consistent run was left out.", "structure_found_by": "Learned potentials only proposed the structures. 4 independent searches, and one more from their best, made 16,639 trials on the learned NEP89 and PET-MAD-XS, many with annealing, that varied the grains' slide and the boundary's number of atoms, and exchanged unlike atoms, at the crystal's own composition. The learned PET-MAD ranked the best, and another learned potential annealed the lowest again. r²SCAN relaxed 18 candidates, and this is the lowest that ended soundly, as the relaxation's mesh ranked them. No larger repeat was tried, and the search kept the boundary to a layer about 10 Å thick.", "tests": "These tests began from our usual meshes, which have a single layer of k-points along the normal. We tested one randomly drawn high-angle boundary in each of nine conductors, in r²SCAN. Grains about 1.7 times as thick changed the energy by at most 3%. Outside MoSi2, they changed the resistance by 4% in Cu and by under 2% in the rest. In six, 18 Å of each crystal in place of 11, and a finer sum over k-points, each changed the resistance by under 1%. MoSi2's changed by 7% with a longer slab and by 2% with a finer sum. Searches twice as long, from other seeds, changed the energy by at most 1.9% for eight boundaries in elemental metals and eight in compounds, but two of their resistances by 5 and 9%. For one boundary each in CoAl, RhAl, IrAl, NiSi and NiSi2, 22 Å of each crystal in place of 15 changed the resistance by at most 0.4%, though a crystal's potential had strayed by up to 0.5 eV. On 15 ordered grain boundaries in 11 conductors, 25 Å of each crystal in the slab changed the resistance by at most 0.5%. As a second code, SIESTA with TBtrans repeated 21 of our smaller general boundaries and faults in PBEsol, on the same structures and by the same formula. Of those, 9 had guests, and all were drawn at random. Our DFT code's whole resistance differed from SIESTA's by a median 0.9%, and by at most 19%.", "lab_check": "We found no usable measurement of the resistance of a boundary or fault in such a compound. On elemental metals' clean boundaries this method missed its lab check, as in earlier studies, since real polycrystals resisted up to several times as much. These energies haven't been compared with measurements.", "geometry": {"chosen": "At random, from the boundaries with unlike planes on the two sides that fit a small periodic cell, are turned by over 15° and lie over 10° from a symmetric one, leaving out those near Σ3 to Σ11. It stands for a general boundary, but isn't a draw from a real film's.", "lower grain": {"plane": "(6 -8 5)", "along_x": "[-1 -2 -2]"}, "upper grain": {"plane": "(2 0 -1)", "along_x": "[-1 -2 -2]"}, "disorientation_deg": 51.7, "that_smallest_equivalent_rotation's_axis_from_the_boundary's_normal_deg": 59, "sigma": 25, "largest_strain_of_either_grain_in_the_plane_percent": 0.0, "r²SCAN_lattice_constants_A": [2.983, 2.983, 2.983]}, "doubts": ["Some of these results are doubtful; see the notes after them."], "energy_J_m2": {"r²SCAN": 1.69, "PBEsol": 1.69, "RPBE": 1.52}, "resistance": {"r²SCAN": {"specific_resistance_fOhm_m2": 1.43, "conductance_per_fOhm_m2": 0.4624, "perfect_crystal's_ballistic_conductance_per_fOhm_m2": {"lower grain": 1.38, "upper grain": 1.34}, "percent_of_channels_reflected": {"lower grain": 66.5, "upper grain": 65.4}, "percent_that_must_reflect_for_want_of_a_channel_at_the_same_wavevector_of_this_cell": {"lower grain": 6.0, "upper grain": 2.0}, "change_in_the_resistance_on_every_other_k_point_percent": 0.1}, "PBEsol": {"specific_resistance_fOhm_m2": 1.36, "conductance_per_fOhm_m2": 0.4774, "perfect_crystal's_ballistic_conductance_per_fOhm_m2": {"lower grain": 1.38, "upper grain": 1.34}, "percent_of_channels_reflected": {"lower grain": 65.4, "upper grain": 64.4}, "percent_that_must_reflect_for_want_of_a_channel_at_the_same_wavevector_of_this_cell": {"lower grain": 5.0, "upper grain": 2.0}, "change_in_the_resistance_on_every_other_k_point_percent": -0.2}, "LAK": {"specific_resistance_fOhm_m2": 1.51, "conductance_per_fOhm_m2": 0.4443, "perfect_crystal's_ballistic_conductance_per_fOhm_m2": {"lower grain": 1.38, "upper grain": 1.33}, "percent_of_channels_reflected": {"lower grain": 67.8, "upper grain": 66.7}, "percent_that_must_reflect_for_want_of_a_channel_at_the_same_wavevector_of_this_cell": {"lower grain": 5.0, "upper grain": 2.0}, "change_in_the_resistance_on_every_other_k_point_percent": 0.5}}, "its_range_across_methods_as_percent_of_their_mean": 10.7, "resistivity_that_one_such_boundary_across_a_line_every_10_nm_would_add_uOhm_cm": {"r²SCAN": 14.3, "PBEsol": 13.6, "LAK": 15.1}, "resistance_over_that_of_a_wall_that_scatters_every_electron_at_random": {"r²SCAN": 1.9, "PBEsol": 1.8, "LAK": 2.1}, "copper_by_the_same_methods": {"of": "the same boundary", "specific_resistance_fOhm_m2": {"r²SCAN": 0.184, "PBEsol": 0.184, "LAK": 0.189}, "this_one's_over_that": {"r²SCAN": 7.8, "PBEsol": 7.4, "LAK": 8.0}}, "another_form_of_this_boundary": {"about": "In r²SCAN, the highest form on which one of the searches ended, as the relaxation's mesh ranked them.", "energy_J_m2": 1.69, "specific_resistance_fOhm_m2": 1.21}, "the_boundary": {"about": "In r²SCAN, against the perfect crystal with as many atoms. An atom is disturbed if its dozen or so nearest neighbours lie, as a root mean square, over 0.26 Å from their places on either side, where one of the wrong element counts as missing.", "repeat's_area_A2": 99.5, "excess_volume_A3_per_A2": 0.28, "disturbed_atoms_per_nm2": 42.2, "thickness_of_their_layer_A": 7.5, "change_in_pairs_within_2.78_A_per_nm2": {"Al–Al": 14.1, "Al–Ru": -39.2, "Ru–Ru": 12.1}, "shortest_distances_A": {"Al–Al": {"here": 2.48, "in_the_bulk": 2.98}, "Al–Ru": {"here": 2.37, "in_the_bulk": 2.58}, "Ru–Ru": {"here": 2.46, "in_the_bulk": 2.98}}, "roomiest_hole's_distance_to_its_atoms_A": {"here": 2.13, "in_the_bulk": 1.67}}, "structure": {"repeat_in_the_plane_A": [[8.9491, 0.0, 0.0], [-0.9943, 11.1171, 0.0]], "lower_crystal": {"fills_the_heights_below_A": -0.067, "vectors_A": [[-8.9491, 0.0, 0.0], [0.9943, -11.1171, 0.0], [0.9944, 4.0911, 0.2668]], "atoms_A": [["Ru", 3.977, 5.559, 0.0], ["Al", 1.492, 6.137, 0.4]]}, "atoms_between_A": [["Ru", 3.977, 5.559, 0.0], ["Al", 0.479, 2.055, 0.188], ["Ru", 4.983, 9.642, 0.241], ["Al", 1.484, 6.112, 0.382], ["Ru", 6.943, 2.633, 0.559], ["Al", 2.494, 10.241, 0.635], ["Ru", 7.977, 6.716, 0.793], ["Al", 4.444, 3.212, 1.04], ["Ru", -0.004, 10.806, 1.071], ["Al", 5.51, 7.282, 1.142], ["Ru", 1.974, 3.782, 1.386], ["Al", 7.452, 0.279, 1.455], ["Ru", 3.019, 7.859, 1.474], ["Al", 8.441, 4.352, 1.779], ["Ru", 4.96, 0.857, 1.891], ["Al", 0.528, 8.437, 1.97], ["Ru", 5.968, 4.934, 2.161], ["Al", 2.47, 1.452, 2.303], ["Ru", 6.993, 9.033, 2.34], ["Al", 3.468, 5.494, 2.582], ["Ru", -0.023, 2.001, 2.723], ["Al", 4.489, 9.611, 2.76], ["Ru", 1.007, 6.07, 2.94], ["Al", 6.42, 2.595, 3.115], ["Ru", 1.987, 10.207, 3.153], ["Al", 7.485, 6.644, 3.339], ["Ru", 3.946, 3.198, 3.588], ["Al", -0.508, 10.767, 3.643], ["Ru", 4.993, 7.225, 3.65], ["Al", 2.559, 7.819, 3.861], ["Al", 1.462, 3.77, 3.957], ["Ru", 6.96, 0.258, 3.978], ["Ru", 7.905, 4.258, 4.36], ["Al", 4.463, 0.854, 4.412], ["Ru", 0.095, 8.353, 4.537], ["Al", 5.433, 4.892, 4.729], ["Al", 6.478, 8.964, 4.76], ["Ru", 1.947, 1.451, 4.845], ["Ru", 3.915, 9.546, 5.288], ["Al", 8.427, 1.953, 5.312], ["Ru", 2.913, 5.555, 5.339], ["Al", 0.421, 5.899, 5.411], ["Al", 1.405, 10.303, 5.575], ["Ru", 5.927, 2.657, 5.848], ["Ru", 6.942, 6.568, 5.917], ["Al", 4.611, 7.166, 6.043], ["Al", 3.456, 3.196, 6.169], ["Ru", 7.853, 10.624, 6.246], ["Al", 2.003, 7.862, 6.343], ["Al", 6.411, 0.239, 6.361], ["Ru", 1.017, 3.639, 6.658], ["Al", -0.565, 8.224, 6.863], ["Ru", 3.912, 0.84, 6.973], ["Al", 7.627, 4.523, 7.119], ["Ru", 6.0, 8.841, 7.254], ["Al", 1.344, 1.125, 7.338], ["Ru", 5.127, 4.974, 7.606], ["Al", 3.724, 9.705, 7.727], ["Ru", 7.795, 2.136, 7.924], ["Ru", 1.269, 9.646, 8.034], ["Ru", 3.425, 7.271, 8.151], ["Al", 2.682, 4.846, 8.337], ["Ru", 5.21, 2.517, 8.381], ["Al", 0.899, 7.013, 8.815], ["Ru", 7.294, 6.82, 8.899], ["Al", 7.825, 9.491, 8.919], ["Al", 6.769, 0.165, 8.939], ["Ru", 2.507, 2.364, 9.106], ["Ru", 0.341, 4.481, 9.17], ["Ru", 4.312, 0.226, 9.495], ["Ru", 5.295, 8.96, 9.611], ["Al", 6.861, 4.363, 9.847], ["Al", 4.909, 6.451, 9.981], ["Al", 0.856, 11.079, 10.118], ["Al", 0.005, 2.139, 10.126], ["Al", 2.776, 8.812, 10.13], ["Ru", 4.378, 4.051, 10.405], ["Ru", 6.371, 1.953, 10.62], ["Ru", 2.392, 6.287, 10.649], ["Ru", 0.35, 8.588, 10.695], ["Ru", 7.309, 10.85, 10.838], ["Al", -0.129, 6.127, 11.235], ["Al", 1.881, 3.893, 11.256], ["Al", 6.9, 8.302, 11.402], ["Al", 3.858, 1.733, 11.407], ["Al", 4.815, 10.642, 11.483], ["Ru", 6.364, 5.883, 11.926], ["Ru", 8.33, 3.728, 11.971], ["Ru", 4.361, 8.113, 12.037], ["Ru", 1.397, 1.486, 12.044], ["Ru", 2.364, 10.37, 12.07], ["Al", 5.835, 3.49, 12.618], ["Al", 3.887, 5.664, 12.634], ["Al", 1.87, 7.892, 12.67], ["Al", -0.086, 10.12, 12.744], ["Al", 7.85, 1.316, 12.757], ["Ru", 1.383, 5.463, 13.304], ["Ru", 3.366, 3.28, 13.317], ["Ru", -0.596, 7.66, 13.35], ["Ru", 5.372, 1.075, 13.378], ["Ru", 6.363, 9.912, 13.381], ["Al", 7.852, 5.255, 13.998], ["Al", 5.879, 7.452, 14.003], ["Al", 0.874, 3.051, 14.011], ["Al", 3.884, 9.712, 14.034], ["Al", 2.888, 0.819, 14.047], ["Ru", 5.366, 5.027, 14.654], ["Ru", 3.38, 7.251, 14.674], ["Ru", 7.334, 2.844, 14.695], ["Ru", 0.401, 0.59, 14.695], ["Ru", 1.406, 9.459, 14.708], ["Al", 2.871, 4.815, 15.329], ["Al", 0.895, 7.014, 15.341], ["Al", 7.863, 9.24, 15.35], ["Al", 4.848, 2.604, 15.354], ["Al", 6.859, 0.369, 15.358], ["Ru", 2.372, 2.381, 16.012], ["Ru", 5.373, 9.019, 16.015], ["Ru", 7.362, 6.798, 16.023], ["Ru", 0.387, 4.591, 16.026], ["Ru", 4.373, 0.146, 16.028], ["Al", 4.88, 6.571, 16.671], ["Al", -0.121, 2.146, 16.673], ["Al", 0.89, 11.034, 16.685], ["Al", 2.895, 8.805, 16.698], ["Al", 6.843, 4.38, 16.7]], "upper_crystal": {"fills_the_heights_above_A": 17.019, "vectors_A": [[-1.9887, 2.2234, 0.0], [-4.9717, -4.4468, 0.0], [1.9887, 1.7787, 1.3341]], "atoms_A": [["Ru", 4.37, 0.139, 16.018], ["Al", 1.884, -0.083, 16.685]]}}, "notes_on_the_results": {"doubts": ["In r²SCAN another form, within 0.01 J/m² of this one, resists 15% less."]}, "run_times": ["r²SCAN relaxation of the bulk, in our DFT code (2 atoms): 8 s on 16 vCPUs (AMD EPYC).", "search for the boundary's low forms, on the learned potentials NEP89, PET-MAD-XS and PET-MAD, 5 runs: 5,629 to 5,659 s each on 32 vCPUs (AMD EPYC, Intel Xeon).", "anneals by molecular dynamics, and relaxations with a learned potential, and not DFT, 3 runs (224 to 246 atoms): 220 to 411 s each on one shared H100.", "r²SCAN relaxation of a form of the boundary, in our DFT code, 18 runs (224 to 246 atoms): 144 to 593 s each on 16 vCPUs (AMD EPYC, AMD EPYC 9755, Intel Xeon, Intel Xeon 6975P-C, Intel Xeon Platinum 8259CL, Intel Xeon Platinum 8488C).", "r²SCAN single points of the grains' perfect crystals, in our DFT code (2 atoms): 12 s on 16 vCPUs (Intel Xeon).", "r²SCAN single point of the bicrystal, in our DFT code, 2 runs (224 to 246 atoms): 119 to 255 s each on one H100.", "r²SCAN single points of the grains' perfect crystals, in our DFT code (2 atoms): 26 s on one H100.", "PBEsol relaxation of the bulk, in our DFT code (2 atoms): 6 s on 16 vCPUs (AMD EPYC).", "PBEsol single point of the bicrystal, in our DFT code (246 atoms): 51 s on one H100.", "PBEsol single points of the grains' perfect crystals, in our DFT code (2 atoms): 16 s on one H100.", "RPBE relaxation of the bulk, in our DFT code (2 atoms): 6 s on 16 vCPUs (AMD EPYC).", "RPBE single point of the bicrystal, in our DFT code (246 atoms): 63 s on one H100.", "RPBE single points of the grains' perfect crystals, in our DFT code (2 atoms): 12 s on one H100.", "r²SCAN transmission in our DFT code, 2 runs (337 to 348 atoms): 225 to 228 s each on one H100.", "PBEsol transmission in our DFT code (348 atoms): 172 s on one H100.", "LAK transmission in our DFT code (348 atoms): 266 s on one H100."]}